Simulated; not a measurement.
{"formula": "CoNi", "space_group": "C2/m", "property": "plasma frequency and Fermi velocity", "method": {"name": "r²SCAN", "program": "The DFT code and BoltzTraP2 26.3.1", "known_error": "In our tests on 28 metals, its plasma frequencies missed the measured ones by 13% in the median and were mostly too high, most of all in the magnets Fe and FeSn, at 1.7 and 2.6 times the measured."}, "notes": ["BoltzTraP2 interpolated the bands from 1352 irreducible k-points. The sums over the Fermi surface are at 300 K, without spin–orbit coupling. The plasma frequency is Drude's, unscreened. All electrons are taken to have one mean free path λ, which isn't calculated. Correlations that make electrons heavier are left out.", "These are the figures of the magnetic order that is given, and can change much with that order.", "The remaining notes are on the crystal's structure and ground state.", "r²SCAN puts the magnetic metals Cr, Fe and Co too low in energy beside many of their compounds, so one that has been made can seem unstable, most of all where that element is among its competing phases.", "r²SCAN can give a metal moments that are too large, or that the real one lacks, and can choose the wrong order."], "values": {"plasma_frequency_eV": 6.91, "rms_fermi_velocity_1e5_m_per_s": 5.03, "resistivity_times_mean_free_path_1e-16_ohm_m2": 6.83, "lowest_plasma_frequency_eV": 6.61, "highest_plasma_frequency_eV": 7.45, "resistivity_times_mean_free_path_along_best_axis_1e-16_ohm_m2": 5.71, "resistivity_times_mean_free_path_along_worst_axis_1e-16_ohm_m2": 7.63, "spin_polarisation_of_current_percent": 51}, "structure": {"cell": {"a": 8.14, "b": 2.432, "c": 4.344, "beta": 98.73}, "sites": [["Co", "4i", 0.1245, 0, 0.3706], ["Ni", "4i", 0.3761, 0, 0.127]], "relaxed_in": "r²SCAN", "starting_structure": "a calculated one from the Alexandria database"}, "ground_state": {"method": "r²SCAN", "program": "dft", "energy_above_hull_meV_per_atom": 29, "magnetic_order": "ferromagnetic"}, "notes_on_the_results": {"notes": ["The plasma frequency is 7.45 eV along b, 6.62 at 26° from [101] and 6.61 at 8° from [10−1], with a root mean square of 6.91.", "The resistivity times λ is 5.71 × 10⁻¹⁶ Ω m² along b, 7.53 at 18° from c and 7.63 at 18° from the normal to the bc plane, with a harmonic mean of 6.83.", "The mean plasma frequency is 6.00 eV for the majority spin and 3.42 eV for the minority spin, which add in squares. In these sums the two spins have 0.13 and 0.63 states per eV and atom, with root-mean-square velocities of 10.5 and 2.74 × 10⁵ m/s. With one relaxation time, the current's spin polarisation is 51%, in favour of the majority spin.", "The remaining notes are on the crystal's structure and ground state.", "The crystal lies 29 meV per atom above another structure of this formula, one from our own calculations in space group Pmma."]}, "run_times": {"this_property": ["r²SCAN single point with band energies, 4 runs (4 atoms, 5,184 k-points, spin-polarised): from 35 s (bands at 516 k-points) to 53 s (bands at 676 k-points) on 16 vCPUs (Intel Xeon), summing to 3.1 min.", "BoltzTraP2, band interpolation and Boltzmann transport, 2 runs (4 atoms, 11 bands): 16 s (516 irreducible k-points) and 22 s (1,352 irreducible k-points) on 4 vCPUs (AMD EPYC).", "Together these used 52 vCPU-minutes."]}}